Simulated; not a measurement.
{"formula": "Cd3In2Se6", "space_group": "R3", "property": "Bader charges", "method": {"name": "r²SCAN+rVV10, with Bader's analysis of the density", "program": "our DFT code", "known_error": "In our tests on over 100 crystals, our DFT code's and VASP's mean charges of an element differed by 0.01 e in the median, and by about 0.3 e at most, in perchlorates, where our DFT code's match a calculation with all the electrons."}, "notes": ["Sites are numbered by element in the order of the structure's list, and are given only where an element's atoms differ by 0.05 e or more.", "A Bader charge is not an oxidation state: in a salt it's usually smaller, and in an alloy it also counts how the atoms share the space.", "Our own script averages the atoms' charges, and gives any maximum of the density on a bond between two like atoms of a non-metal or metalloid to those atoms.", "The remaining notes are on the crystal's structure and ground state.", "The gap in r²SCAN+rVV10 is typically 20 to 30% too narrow, by our tests."], "structure": {"cell": {"a": 7.308, "c": 20.548}, "sites": [["Cd", "9b", 0.0021, 0.3068, 0], ["In", "3a", 0, 0, 0.1659], ["In", "3a", 0, 0, 0.4987], ["Se", "3a", 0, 0, 0.2927], ["Se", "3a", 0, 0, 0.6258], ["Se", "3a", 0, 0, 0.9389], ["Se", "9b", 0.0156, 0.3498, 0.4617]], "relaxed_in": "r²SCAN+rVV10", "starting_structure": "a calculated one from the Materials Project"}, "values": {"mean_charges_e": {"Cd": 0.78, "In": 1.15, "Se": -0.77}, "charges_of_unlike_sites_e": {"Se1": -0.83, "Se2": -0.83, "Se3": -0.72, "Se4": -0.75}, "mean_basin_volumes_Å3": {"Cd": 21.8, "In": 21.3, "Se": 34.8}}, "ground_state": {"method": "r²SCAN+rVV10", "program": "our DFT code", "energy_above_hull_meV_per_atom": 21, "magnetic_order": "none"}, "run_times": {"this_property": ["Our DFT code, r²SCAN+rVV10 single point with Bader charges (11 atoms, 5×5×5 k-mesh): 53 s on 4 vCPUs (Intel Xeon)."]}}